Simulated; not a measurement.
{"formula": "YbIn3", "space_group": "Pm-3m", "property": "relaxed structure and formation energy", "method": {"name": "r²SCAN", "program": "dft", "known_error": "On alloys and other crystals with few anions or none in our tests, it missed measured formation enthalpies by 0.05 eV per atom and volumes by 1.5% on average."}, "notes": ["A learned potential took the relaxation's first steps, and DFT finished it. No distortion of lower symmetry was looked for, except any that an order of spins or orbitals brings, so the crystal may be unstable against one.", "The values with spin–orbit coupling rest on a further run, with no atom moved. All the others leave it out.", "The hull is built from a list of measured and predicted phases of these elements, in the same method. Most of those were relaxed by a learned potential and then loosely by DFT, which in a few left the potential's cell as it was.", "The states at the Fermi level are averaged over about 0.1 eV.", "The formation energy is relative to fcc Yb and tetragonal In.", "r²SCAN binds trivalent Yb too weakly, by about 0.6 eV for each Yb atom beyond its usual error, and divalent YbCl₂ by 0.4, in our tests against measurement. It also puts Yb's filled 4f levels too high, which narrows the gap of a compound of divalent Yb or closes it."], "caution": "Some of these results are doubtful; see the notes after them.", "values": {"formation_energy_eV_per_atom": -0.484, "energy_above_hull_meV_per_atom": 0, "cohesive_energy_eV_per_atom": 2.79, "band_gap_eV": 0.0, "states_at_fermi_level_per_eV_per_atom": 0.4, "unenhanced_sommerfeld_coefficient_mJ_per_K2_per_mol_of_atoms": 0.94, "density_g_per_cm3": 8.8, "volume_Å3_per_atom": 24.42, "magnetic_order": "none", "formation_energy_with_spin_orbit_eV_per_atom": -0.492, "band_gap_with_spin_orbit_eV": 0.0, "states_at_fermi_level_with_spin_orbit_per_eV_per_atom": 0.54, "dimensions_of_bonding": 3, "is_polar": false, "nearest_neighbours_Å": {"Yb–In": 3.26}, "neighbours": {"Yb": "12 In at 3.26 Å [cuboctahedron]", "In": "4 Yb at 3.26 Å and 8 In at 3.26 Å [cuboctahedron]"}, "lowest_mixture_of_other_formulas": [{"formula": "YbIn2", "space_group": "P6_3/mmc", "share_of_atoms": 0.75, "formation_energy_eV_per_atom": -0.578, "structure_is_from": "the Materials Project"}, {"formula": "In", "share_of_atoms": 0.25}], "energy_above_that_mixture_meV_per_atom": -51}, "measured": ["Measured at an unlisted temperature: a = 4.611 Å (Buschow et al., Journal of Chemical Physics 50, 137, 1969; COD 1537967). The relaxed volume is 0.4% smaller.", "Measured: volume 24.51 Å³/atom (diffraction)."], "structure": {"cell": {"a": 4.605}, "sites": [["Yb", "1a", 0, 0, 0], ["In", "3c", 0, 0.5, 0.5]], "relaxed_in": "r²SCAN", "before_relaxation": {"source": "a measured one from the Crystallography Open Database", "space_group": "Pm-3m", "cell": {"a": 4.611}, "sites": [["Yb", "1a", 0, 0, 0], ["In", "3c", 0, 0.5, 0.5]]}}, "notes_on_the_results": {"notes": ["Learned potentials relaxed some other structures of this formula and put them higher, and DFT didn't calculate them, so one may still be lower. The nearest is in space group P6_3/mmc, and is estimated to lie about 50 meV per atom higher.", "The relaxed crystal is itself among the listed phases, one from the Materials Project, and the Materials Project or the COD lists a sample in its space group.", "No lower state came from starting with parallel or opposed spins."]}, "run_times": {"relaxation_and_ground_state": ["r²SCAN single point, 8 runs: from 9 s (4 atoms, 500 k-points, light settings) to 73 s (8 atoms, 250 k-points, spin-polarised, light settings) on 4 vCPUs (Intel Xeon), summing to 3.4 min.", "r²SCAN relaxation, 2 runs (4 atoms): 27 s (2,000 k-points, 4 steps) and 47 s (500 k-points, 5 steps) on 4 vCPUs (Intel Xeon).", "r²SCAN single point with band energies (4 atoms, 500 k-points, bands at 91 k-points): 19 s on 4 vCPUs (Intel Xeon).", "r²SCAN single point with density of states (4 atoms, 1,458 k-points): 21 s on 4 vCPUs (Intel Xeon).", "r²SCAN+SOC single point with density of states (4 atoms, 1,458 k-points): 24 s on 16 vCPUs (AMD EPYC).", "Together these used 28 vCPU-minutes."]}}